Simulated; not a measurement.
{"material": "amorphous SiO₂/largely crystalline HfO₂ with an oxide layer of 75% Mo and 25% Gd", "family": "dipole layers between amorphous silica and largely crystalline hafnia", "design": {"dopant": "Mo", "codopant": "Gd", "share": 25}, "added_cations_1e14_per_cm2": {"Gd": 1.81, "Mo": 5.44}, "method": "Learned potentials made this structure. NEP89 quenched the two films, and PET-MAD relaxed them, and then, with every mass set to 25 u, melted the middle of the stack at 5000 K, held it at 3200 K for 4.5 ps, cooled it to 1400 K in 9 ps and then to 100 K, and relaxed it. r²SCAN in VASP at 420 eV (PAW, Γ point, dipole correction) then relaxed it for up to 12 steps, towards 0.12 eV/Å. Atoms tagged 0 stayed where the potentials put them, and those tagged 2 moved as one body. A threshold shift is the vacuum step of a blank, which is the same stack with a layer of HfO₂, less this stack's. The learned potential is poor for open 4f shells, so it melted Y in place of Gd, and only the DFT relaxation tells the two apart. There Gd is trivalent, with its 4f electrons held in the core, so their levels are left out of the gap. Our DFT code has no PAW file of Eu, Gd or Yb with 4f in the core, so VASP calculated these cells. The undoped ones are our DFT code's.", "check_against_measurements": "This method missed its check: for six elements, differences between mean shifts were 0.32 V off, where 0.25 was allowed and predicting no change gives 0.44. That supports a large change's direction, and not its size. The other quantities are unchecked. Measured with Gd alone, in other stacks: about −0.35 V from a cap of unknown dose, though +0.11 V without the gate's silicon overlayer (Caraveo-Frescas et al., Applied Physics Letters, 2012). No measured shift was compared for Mo.", "limits": "There is no silicon channel, gate metal or fixed charge, and the layer was put at the interface by hand. The potentials have no explicit long-range electrostatics. PET-MAD's energies favour large dipoles more than r²SCAN's do, so it probably exaggerates differences between layers. The slab's free faces can set its gap. The melt's height is fixed by an assumed volume for each oxide, which the added thickness mostly repeats.", "note": "This is one small glass. Its step scatters from glass to glass by 0.6 to 1.2 V, depending on the layer, so only the mean of many is a prediction. A state's shares are of its weight inside VASP's PAW spheres, and another division would give other shares.", "zero_of_the_shifts": "The blank only adds HfO₂ to HfO₂, which should shift nothing, yet its vacuum step lies 0.26 ± 0.05 V from that of the stack with no layer, for an unknown cause. So the zero of these shifts is unsure by about that much, and those from the blank were mostly more negative than the measured ones.", "threshold_shift_of_all_cells_V": {"mean": -0.372, "standard_error": 0.076, "cells": 127, "mean_from_the_stack_with_no_layer": -0.111}, "r2SCAN": {"vacuum_step_hafnia_less_silica_eV": -1.42, "slab_gap_eV": 2.195, "highest_filled_state_shares": {"O": 0.95, "Si": 0.0, "Hf": 0.05, "Mo": 0.0, "Gd": 0.0}, "lowest_empty_state_shares": {"O": 0.24, "Si": 0.0, "Hf": 0.03, "Mo": 0.73, "Gd": 0.0}, "threshold_shift_V": -0.583, "largest_force_left_eV_per_angstrom": 0.134, "dopants": {"Gd": {"effective_coordination_number": 5.06, "oxygen_bond_angstrom": 2.304, "share_of_its_oxygens_on_Si": 0.1, "share_of_its_oxygens_on_Hf": 0.5}, "Mo": {"effective_coordination_number": 3.87, "oxygen_bond_angstrom": 1.786, "share_of_its_oxygens_on_Si": 0.05, "share_of_its_oxygens_on_Hf": 0.32}}, "Si_O_Si_bridges": 47, "oxygens_on_one_Si": 2, "O_O_bonds": 0}, "structure_from_the_learned_potentials": {"cell_angstrom": [10.5, 10.5, 31.0], "elements": "O O Si O Si Si Si O O O O Si O O O O O O O Si O Si O Si O Si Si O O Si O Si O O O O O Si O O Si O Si Si O O Si O O O O Si Si O O O Si O Si O O O O O O O O Si O Si Si O Hf O O Hf O Hf O O Hf O Hf O O O O O Hf Hf O O Hf O O O O Hf O O Hf O O O O O O O Hf Hf O O O O Hf O Hf O Hf Hf O O Hf Hf Hf O O Hf O O Hf O Hf O O O O Hf O Hf O O O O O Mo O O O O Gd Mo O Gd O Mo O O O O O O Mo O O O O O O O Mo O Mo", "tags": "01110001101101101001010101101101101111000100010111111011000110001001110122111111122221211221121121211211112212212122222112221121222221112211212111111111111111111111111111111", "positions_angstrom": [[1.367, 3.552, 9.164], [1.343, 4.705, 11.639], [6.941, 4.796, 9.674], [4.439, 3.906, 11.779], [2.68, 0.043, 7.369], [1.785, 3.06, 7.667], [7.221, 2.867, 6.052], [4.532, 9.286, 13.207], [8.8, 8.785, 10.943], [1.906, 1.447, 7.6], [6.171, 9.576, 11.365], [3.859, 8.027, 12.427], [5.672, 4.278, 8.756], [0.302, 8.871, 14.065], [4.604, 6.605, 12.565], [3.459, 10.0, 8.715], [3.149, 2.705, 13.729], [0.466, 3.497, 6.742], [2.461, 7.602, 8.694], [1.716, 2.446, 14.481], [6.526, 1.433, 5.651], [0.942, 7.641, 13.221], [8.234, 2.994, 7.405], [7.602, 9.836, 10.666], [9.153, 5.465, 6.675], [5.314, 5.217, 12.152], [8.004, 1.098, 12.872], [6.089, 9.77, 6.885], [8.094, 0.747, 11.271], [5.426, 10.447, 12.539], [8.081, 5.749, 8.993], [10.416, 9.011, 10.946], [0.644, 3.527, 13.87], [5.876, 3.805, 6.265], [1.245, 0.942, 14.053], [0.48, 7.668, 11.658], [6.248, 5.611, 10.9], [1.201, 3.334, 10.745], [10.291, 7.312, 7.988], [7.688, 7.738, 7.463], [4.943, 3.433, 7.576], [9.158, 0.396, 13.717], [8.811, 6.591, 7.796], [9.366, 3.856, 6.522], [3.839, 0.305, 6.221], [3.67, 8.373, 10.854], [5.399, 0.698, 6.617], [2.379, 2.335, 11.219], [10.2, 2.765, 11.033], [6.063, 4.842, 13.562], [2.52, 7.811, 13.264], [0.357, 4.827, 12.954], [8.842, 3.478, 11.609], [5.242, 8.067, 8.675], [7.776, 3.617, 10.406], [1.274, 4.699, 18.429], [3.756, 8.474, 9.246], [8.5, 3.417, 5.133], [6.584, 8.789, 8.052], [4.563, 1.206, 12.001], [0.563, 6.184, 13.822], [1.533, 9.385, 7.072], [3.312, 3.668, 7.366], [7.314, 9.8, 9.101], [6.598, 0.572, 13.468], [0.505, 9.265, 9.465], [5.182, 1.82, 7.808], [0.173, 10.401, 13.485], [8.158, 2.693, 12.859], [3.654, 2.534, 12.204], [1.046, 8.33, 8.251], [0.38, 10.26, 11.868], [8.412, 9.571, 24.333], [4.914, 0.506, 25.86], [4.4, 2.556, 17.628], [1.42, 0.08, 20.539], [10.25, 9.251, 20.204], [4.978, 5.218, 20.475], [10.162, 6.479, 19.905], [0.013, 8.427, 17.412], [10.142, 2.592, 21.819], [10.16, 5.439, 24.051], [1.408, 4.32, 24.337], [3.162, 0.183, 24.048], [3.161, 5.43, 24.042], [3.1, 1.394, 20.036], [10.162, 0.188, 24.04], [6.7, 1.168, 20.303], [1.297, 5.138, 20.428], [6.662, 6.906, 25.433], [1.41, 0.505, 25.861], [1.503, 6.766, 21.697], [4.857, 0.131, 20.438], [1.408, 2.947, 25.811], [4.903, 4.034, 22.184], [8.396, 1.52, 22.106], [4.907, 2.948, 25.815], [8.355, 5.233, 20.514], [3.16, 2.904, 23.855], [5.275, 0.111, 18.357], [6.646, 2.613, 21.769], [8.409, 5.759, 25.867], [7.178, 7.097, 14.963], [8.335, 4.051, 22.212], [8.481, 6.774, 21.88], [10.121, 1.214, 20.31], [10.161, 8.162, 23.854], [6.661, 8.16, 23.85], [6.657, 7.848, 21.694], [10.162, 6.909, 25.439], [4.911, 5.757, 25.856], [6.649, 6.435, 20.187], [10.162, 2.912, 23.853], [8.442, 10.205, 18.48], [3.162, 6.904, 25.43], [3.161, 8.156, 23.846], [10.163, 1.655, 25.435], [6.663, 0.187, 24.043], [6.662, 1.653, 25.438], [3.144, 2.679, 21.753], [8.372, 9.268, 22.14], [8.413, 0.505, 25.861], [1.411, 9.57, 24.332], [3.162, 1.653, 25.439], [10.223, 7.872, 21.638], [4.852, 6.738, 21.901], [8.411, 8.2, 25.806], [3.198, 7.95, 21.684], [4.911, 8.198, 25.804], [8.413, 2.947, 25.808], [4.911, 4.315, 24.336], [6.662, 5.435, 24.045], [8.412, 4.322, 24.338], [1.45, 1.498, 22.005], [1.417, 4.025, 22.205], [3.149, 9.365, 20.262], [1.414, 8.199, 25.805], [4.913, 9.569, 24.332], [4.837, 1.512, 21.939], [8.426, 0.095, 20.601], [1.414, 5.758, 25.862], [6.66, 9.142, 20.049], [6.656, 2.908, 23.858], [4.624, 5.114, 18.272], [9.572, 4.457, 16.084], [6.14, 5.787, 15.174], [3.126, 4.068, 20.263], [6.634, 3.945, 20.249], [7.884, 7.595, 17.77], [9.617, 2.411, 17.842], [2.184, 2.671, 18.092], [10.19, 10.119, 17.7], [7.162, 2.218, 16.781], [10.403, 6.183, 17.619], [9.346, 4.85, 12.334], [8.539, 3.564, 17.166], [1.857, 2.602, 16.054], [1.417, 9.262, 22.193], [1.216, 0.406, 18.38], [8.538, 4.877, 18.419], [10.107, 3.989, 20.412], [10.011, 0.266, 16.172], [3.887, 6.674, 17.889], [3.412, 6.71, 19.763], [4.987, 9.293, 22.1], [4.627, 6.369, 15.97], [6.864, 4.68, 16.301], [2.289, 6.889, 17.237], [6.82, 9.772, 16.503], [4.787, 0.862, 15.574], [5.514, 1.362, 17.003], [5.078, 8.064, 17.955], [6.824, 8.919, 17.986]]}, "structure_after_r2SCAN": {"cell_angstrom": [10.5, 10.5, 31.0], "elements": "O O Si O Si Si Si O O O O Si O O O O O O O Si O Si O Si O Si Si O O Si O Si O O O O O Si O O Si O Si Si O O Si O O O O Si Si O O O Si O Si O O O O O O O O Si O Si Si O Hf O O Hf O Hf O O Hf O Hf O O O O O Hf Hf O O Hf O O O O Hf O O Hf O O O O O O O Hf Hf O O O O Hf O Hf O Hf Hf O O Hf Hf Hf O O Hf O O Hf O Hf O O O O Hf O Hf O O O O O Mo O O O O Gd Mo O Gd O Mo O O O O O O Mo O O O O O O O Mo O Mo", "tags": "01110001101101101001010101101101101111000100010111111011000110001001110122111111122221211221121121211211112212212122222112221121222221112211212111111111111111111111111111111", "positions_angstrom": [[1.367, 3.552, 9.164], [1.37, 4.678, 11.661], [6.939, 4.802, 9.68], [4.504, 3.851, 11.806], [2.68, 0.043, 7.369], [1.785, 3.06, 7.667], [7.221, 2.867, 6.052], [4.597, 9.212, 13.226], [8.81, 8.763, 10.923], [1.906, 1.447, 7.6], [6.2, 9.548, 11.373], [3.854, 8.004, 12.426], [5.672, 4.278, 8.756], [0.268, 8.852, 14.069], [4.502, 6.534, 12.542], [3.459, 10.0, 8.715], [3.201, 2.654, 13.73], [0.466, 3.497, 6.742], [2.461, 7.602, 8.694], [1.784, 2.404, 14.505], [6.526, 1.433, 5.651], [0.935, 7.635, 13.222], [8.234, 2.994, 7.405], [7.618, 9.82, 10.663], [9.153, 5.465, 6.675], [5.32, 5.206, 12.152], [8.024, 1.08, 12.89], [6.089, 9.77, 6.885], [8.127, 0.717, 11.293], [5.453, 10.399, 12.555], [8.081, 5.749, 8.993], [10.42, 8.999, 10.948], [0.713, 3.508, 13.921], [5.876, 3.805, 6.265], [1.283, 0.913, 14.065], [0.477, 7.651, 11.658], [6.227, 5.626, 10.887], [1.221, 3.318, 10.749], [10.291, 7.312, 7.988], [7.688, 7.738, 7.463], [4.943, 3.433, 7.576], [9.19, 0.434, 13.771], [8.811, 6.591, 7.796], [9.366, 3.856, 6.522], [3.839, 0.305, 6.221], [3.681, 8.388, 10.857], [5.399, 0.698, 6.617], [2.412, 2.324, 11.21], [10.215, 2.756, 11.05], [6.16, 4.895, 13.527], [2.503, 7.883, 13.26], [0.404, 4.797, 12.992], [8.858, 3.472, 11.632], [5.242, 8.067, 8.675], [7.784, 3.642, 10.439], [1.541, 4.628, 18.574], [3.756, 8.474, 9.246], [8.5, 3.417, 5.133], [6.584, 8.789, 8.052], [4.571, 1.142, 12.009], [0.612, 6.169, 13.83], [1.533, 9.385, 7.072], [3.312, 3.668, 7.366], [7.314, 9.8, 9.101], [6.622, 0.54, 13.473], [0.505, 9.265, 9.465], [5.182, 1.82, 7.808], [0.183, 10.391, 13.51], [8.161, 2.677, 12.866], [3.691, 2.489, 12.2], [1.046, 8.33, 8.251], [0.369, 10.244, 11.886], [8.713, 9.422, 24.438], [5.215, 0.357, 25.965], [4.645, 2.434, 17.741], [1.73, -0.017, 20.668], [10.564, 9.147, 20.335], [5.29, 5.105, 20.595], [10.436, 6.373, 20.052], [0.361, 8.385, 17.521], [10.44, 2.472, 21.934], [10.46, 5.29, 24.156], [1.708, 4.17, 24.442], [3.463, 0.034, 24.153], [3.461, 5.281, 24.147], [3.403, 1.301, 20.18], [10.463, 0.039, 24.145], [7.001, 1.04, 20.46], [1.56, 5.025, 20.557], [6.963, 6.757, 25.538], [1.711, 0.356, 25.966], [1.823, 6.672, 21.762], [5.145, 0.04, 20.576], [1.708, 2.798, 25.916], [5.205, 3.916, 22.296], [8.704, 1.402, 22.226], [5.208, 2.799, 25.92], [8.649, 5.119, 20.651], [3.46, 2.755, 23.96], [5.573, 0.012, 18.515], [6.947, 2.491, 21.891], [8.71, 5.609, 25.972], [7.414, 7.054, 14.992], [8.636, 3.923, 22.33], [8.783, 6.658, 22.002], [10.42, 1.106, 20.426], [10.461, 8.012, 23.959], [6.962, 8.01, 23.955], [6.962, 7.725, 21.812], [10.462, 6.76, 25.544], [5.212, 5.608, 25.961], [6.957, 6.317, 20.327], [10.463, 2.763, 23.958], [8.768, 10.125, 18.627], [3.463, 6.754, 25.534], [3.462, 8.007, 23.951], [10.463, 1.506, 25.54], [6.964, 0.038, 24.148], [6.963, 1.504, 25.543], [3.443, 2.586, 21.861], [8.681, 9.14, 22.258], [8.713, 0.356, 25.966], [1.712, 9.421, 24.437], [3.462, 1.504, 25.544], [10.522, 7.764, 21.752], [5.149, 6.625, 22.014], [8.711, 8.051, 25.911], [3.51, 7.848, 21.804], [5.211, 8.049, 25.909], [8.714, 2.798, 25.913], [5.211, 4.166, 24.441], [6.963, 5.285, 24.15], [8.712, 4.173, 24.443], [1.749, 1.392, 22.117], [1.697, 3.904, 22.318], [3.45, 9.278, 20.401], [1.714, 8.05, 25.91], [5.213, 9.42, 24.437], [5.13, 1.415, 22.058], [8.732, -0.017, 20.742], [1.714, 5.608, 25.967], [6.998, 9.019, 20.164], [6.957, 2.759, 23.962], [4.963, 5.001, 18.416], [9.888, 4.467, 16.215], [6.42, 5.701, 15.191], [3.418, 4.027, 20.413], [6.934, 3.832, 20.387], [8.243, 7.541, 17.86], [10.014, 2.386, 17.897], [2.397, 2.588, 18.128], [10.492, 10.066, 17.821], [7.46, 2.153, 17.02], [10.683, 6.142, 17.724], [9.385, 4.819, 12.388], [8.86, 3.503, 17.262], [1.991, 2.545, 16.076], [1.718, 9.148, 22.309], [1.525, 0.342, 18.501], [8.793, 4.767, 18.549], [10.388, 3.874, 20.531], [10.277, 0.192, 16.282], [4.225, 6.563, 18.013], [3.786, 6.683, 19.854], [5.297, 9.175, 22.212], [4.939, 6.214, 16.07], [7.242, 4.553, 16.221], [2.622, 6.714, 17.342], [7.144, 9.749, 16.66], [5.12, 0.774, 15.708], [5.812, 1.27, 17.157], [5.454, 7.943, 18.021], [7.145, 8.834, 18.115]]}, "run_times": ["melt and quench of 2 cells with the learned potential PET-MAD, 64 runs (173 atoms): 2,677 to 6,083 s each on 4 vCPUs (AMD EPYC, Intel Xeon).", "r²SCAN relaxation in VASP, 128 runs (173 atoms): 1,698 to 10,120 s each on 16 vCPUs (AMD EPYC, Intel Xeon).", "HSE06 single point in VASP, 4 runs (173 atoms): 1,449 to 2,208 s each on 16 vCPUs (AMD EPYC, Intel Xeon)."]}